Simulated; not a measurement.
{"formula": "Sr6NiRu2O12", "space_group": "C2/m", "property": "magnetic ordering temperature, exchange couplings and magnons", "method": {"name": "r²SCAN linear response, with a classical Monte Carlo", "program": "The DFT code and UppASD 6.0.2"}, "notes": ["The spins are turned slightly, with all the electrons free to relax, and the energy is mapped on E = −Σ J e·e over pairs of unit vectors, so a positive J favours parallel spins.", "The magnons are from linear spin-wave theory without anisotropy.", "The response leaves out the U with which the crystal was relaxed.", "The Curie–Weiss temperature is much rougher than an ordering temperature, and can have the wrong sign where couplings compete.", "A coupling's neighbours are the number of such pairs that an atom of its first site has, on average.", "An element's sites are numbered as they come in the structure.", "The remaining notes are on the crystal's structure and ground state.", "r²SCAN+U can choose the wrong magnetic order, or give one to a crystal that really has none."], "caution": "Some of these results are doubtful; see the notes after them.", "structure": {"cell": {"a": 16.538, "b": 5.517, "c": 6.882, "beta": 113.59}, "sites": [["Sr", "4i", 0.112, 0, 0.7089], ["Sr", "4i", 0.2075, 0, 0.2907], ["Sr", "4i", 0.4516, 0, 0.7127], ["Ni", "2a", 0, 0, 0], ["Ru", "4i", 0.3339, 0, 0.0009], ["O", "4e", 0.25, 0.25, 0], ["O", "4i", 0.0561, 0, 0.3305], ["O", "4i", 0.2805, 0, 0.683], ["O", "4i", 0.3855, 0, 0.3162], ["O", "8j", 0.0859, 0.2581, 0.0001]], "relaxed_in": "r²SCAN+U (U = 2.4 eV on Ni)", "starting_structure": "a guess, made by putting other elements into another crystal's structure, and relaxing or resizing it with learned potentials"}, "values": {"neel_temperature_K": 216, "mean_field_temperature_K": 482, "curie_weiss_temperature_K": -43, "model_keeps_the_order": true, "magnon_bandwidth_meV": 167, "fastest_magnon_speed_km_per_s": 22, "slowest_magnon_speed_km_per_s": 4.3, "mean_spins_with_what_they_induce_μB": {"Ni": 1.95, "Ru": 2.81}, "chief_couplings": [{"pair": "Ni–Ru", "distance_Å": 3.9, "neighbours": 4, "spins": "parallel", "J_meV": 28.3}, {"pair": "Ni–Ru", "distance_Å": 5.52, "neighbours": 2, "spins": "opposed", "J_meV": 1.1}, {"pair": "Ni–Ru", "distance_Å": 6.88, "neighbours": 4, "spins": "opposed", "J_meV": -0.17}, {"pair": "Ni–Ru", "distance_Å": 6.88, "neighbours": 2, "spins": "parallel", "J_meV": 0.08}, {"pair": "Ni–Ru", "distance_Å": 7.8, "neighbours": 4, "spins": "opposed", "J_meV": 2.0}, {"pair": "Ru–Ru", "distance_Å": 3.91, "neighbours": 2, "spins": "opposed", "J_meV": -44.2}, {"pair": "Ru–Ru", "distance_Å": 5.5, "neighbours": 1, "spins": "parallel", "J_meV": -2.5}, {"pair": "Ni–Ni", "distance_Å": 5.52, "neighbours": 2, "spins": "parallel", "J_meV": -3.8}]}, "ground_state": {"method": "r²SCAN+U", "program": "dft", "energy_above_hull_meV_per_atom": 0, "magnetic_order": "antiferromagnetic"}, "notes_on_the_results": {"notes": ["In this calculation it is an insulator. The moments on O3 (0.10 μB), O4 (0.12 μB) and O5 (0.23 μB) count as induced, and not as spins. Induced moments are by Hirshfeld's partitioning.", "All of one atom's couplings add up to: Ni +100, Ru +135 meV. In such a sum each counts as positive where it favours this order. The model fades them out between 7 and 14 Å, and each sum is of the faded ones, though the chief couplings are given whole. In the model, parallel spins lie 54 meV per spin above this order, with the structure held.", "In the model this order is stable against every small turn, so no spiral, canting or other order lies lower.", "In one direction its order has next to no stiffness, since its layers or chains are hardly coupled or since couplings cancel, and a lone layer or chain of such spins never quite orders. So the Monte Carlo's figure is only an estimate: the temperature at which the order spreads across the finite sample that was simulated, or across one of its layers. Whether and where the real crystal orders would depend on its anisotropy and on quantum fluctuations, which are left out.", "The response is on a k-mesh of 36 points, with a smearing of 0.05 eV.", "Moments on 4d and 5d elements, here Ru, often shrink when they're turned far, which this model leaves out.", "With the same couplings, quantum spins that all had one S would have mean-field and Curie–Weiss temperatures (S + 1)/S times as large as these classical ones. But the model's moments differ in size, and if the real spins do too, no such factor holds.", "For Cr, Mn, Fe and Ni, r²SCAN's couplings are usually too strong (judging by Alaei et al., arXiv:2504.15764). Classical spins order too low, which partly hides that in the temperature.", "The remaining notes are on the crystal's structure and ground state.", "The crystal has moments on Ru, which has no U, and in our tests on such compounds the gap in r²SCAN+U was typically a third of HSE06's.", "The ground state leaves out spin–orbit coupling, which is strong on Ru, and can change or remove the moments, and with them the order and any gap."]}, "run_times": {"this_property": ["r²SCAN single point (42 atoms, 30 k-points, spin-polarised, light settings): 14 s on 16 vCPUs (AMD EPYC).", "r²SCAN single point with exchange couplings (42 atoms, 36 k-points, spin-polarised): 9.8 min on 16 vCPUs (Intel Xeon).", "UppASD, classical Heisenberg Monte Carlo temperature scan with the model's ground state and spin waves (6 spins and 354 couplings per cell, supercells of some thousands of spins): 2.0 min on 2 vCPUs (AMD EPYC).", "Together these used 2.7 vCPU-hours."]}}